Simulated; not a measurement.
{"formula": "Nb2PtS6", "space_group": "C2/m", "property": "Bader charges", "method": {"name": "r²SCAN+rVV10, with Bader's analysis of the density", "program": "our DFT code", "known_error": "In our tests on over 100 crystals, our DFT code's and VASP's mean charges of an element differed by 0.01 e in the median, and by about 0.3 e at most, in perchlorates, where our DFT code's match a calculation with all the electrons."}, "notes": ["Sites are numbered by element in the order of the structure's list, and are given only where an element's atoms differ by 0.05 e or more.", "A Bader charge is not an oxidation state: in a salt it's usually smaller, and in an alloy it also counts how the atoms share the space.", "Our own script averages the atoms' charges, and gives any maximum of the density on a bond between two like atoms of a non-metal or metalloid to those atoms.", "Electrons between the atoms, as in an electride, count as an atom's unless the density has a maximum there.", "The values leave out spin–orbit coupling."], "structure": {"cell": {"a": 11.921, "b": 3.279, "c": 9.964, "beta": 116.04}, "sites": [["Pt", "2a", 0, 0, 0], ["Nb", "4i", 0.317, 0, 0.7083], ["S", "4i", 0.0103, 0, 0.2397], ["S", "4i", 0.2171, 0, 0.1261], ["S", "4i", 0.3392, 0, 0.4587]], "relaxed_in": "r²SCAN+rVV10", "starting_structure": "a calculated one from the Open Quantum Materials Database"}, "values": {"mean_charges_e": {"Pt": 0.19, "Nb": 1.94, "S": -0.68}, "charges_of_unlike_sites_e": {"S1": -0.63, "S2": -0.62, "S3": -0.78}, "mean_basin_volumes_Å3": {"Pt": 18.9, "Nb": 11.6, "S": 22.2}}, "ground_state": {"method": "r²SCAN+rVV10", "program": "our DFT code", "energy_above_hull_meV_per_atom": 1, "magnetic_order": "none"}, "run_times": {"this_property": ["Our DFT code, r²SCAN+rVV10 single point with Bader charges (9 atoms, 525 k-points): 14 s on 16 vCPUs (AMD EPYC)."]}}